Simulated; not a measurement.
{"material": "Pmc2₁ ScAlN₂(100) on Fm-3m TiN(100)", "what": "A dielectric film's permittivity, and the inverse capacitance of its ideal interface, calculated in r²SCAN+rVV10", "check_against_measurements": "The interface capacitance from this method failed its check against measurements, so it is only an ideal, abrupt interface's and shouldn't be taken for a real device's. On six measured capacitors it did worse than guessing, being about 60 m²/F too low for two of amorphous Al₂O₃, for which sapphire stood in, and from 7 too low to 9 too high for the others. The permittivities were far better than guessing, but also missed the bars that were set beforehand: the static one through a few crystals with soft modes, and the electronic one narrowly.", "cell": {"method": "Both lattices are from r²SCAN+rVV10 in VASP, and the electrode is strained to fit the film. This is the pair's smallest fit, whose faces needn't be those that would grow. The learned potential PET-MAD, with D3's dispersion, relaxed 32 placings and chose the endings and how the two lie. r²SCAN+rVV10 in our DFT code then relaxed the stack to 0.01 eV/Å, within any symmetry that it nearly had, and with the electrode's last 3 Å held where that potential left it. The DFT runs have no spin. It wasn't searched for unstable modes, and nothing tests whether the two would react.", "film": {"bulk_lattice_lengths_A": [3.322, 5.916, 4.934], "atoms": 168, "thickness_between_outer_atoms_A": 21.7, "plane_at_the_interface_before_relaxing": "6 Al and 6 N"}, "electrode": {"bulk_lattice_lengths_A": [4.233, 4.233, 4.233], "atoms": 100, "thickness_between_outer_atoms_A": 8.8, "plane_at_the_interface_before_relaxing": "10 Ti and 10 N", "strain_in_the_plane": "−1.1% and −1.2%"}, "shortest_distance_across": "2.01 Å, from the electrode's Ti to the film's N"}, "warnings": ["The film is one ordered cell that stands in for an alloy, and its face is named on that cell's axes."], "with_frozen_ions": {"method": "r²SCAN+rVV10, with electrons and then holes drawn in by a charged sheet over the film. The ions are frozen.", "program": "our DFT code", "no_value": "The gate changed the filling of the film's own levels by more than our limit, which is 2% of the added carriers, with both electrons and holes. That says nothing of a real stack's leakage, since this functional's gaps are too narrow and the levels may belong to the film's cut faces."}, "bulk_crystal": {"method": "The dielectric response of the film's bulk crystal in r²SCAN+rVV10, along the film's normal, at 0 K and in a fixed cell", "program": "our DFT code", "known_error": "Against measurements, the electronic value was 5% too high on average (41 crystals). The static one was a median of 5% off (43), but up to 60% too high where a mode is soft, and over three times too high in rutile.", "pressure_at_this_lattice_GPa": -0.7, "static_permittivity": 10.5, "electronic_permittivity": 5.41}, "structure": {"about": "As relaxed above. The first 168 atoms are the film's.", "cell_in_the_plane_A": [[0.0, 5.916], [-14.802, 0.0]], "symbols": "Sc Sc N N Al Al N N Sc Sc N N Al Al N N Sc Sc N N Al Al N N Sc Sc N N Al Al N N Sc Sc N N Al Al N N Sc Sc N N Al Al N N Sc Sc N N Al Al N N Sc Sc N N Al Al N N Sc Sc N N Al Al N N Sc Sc N N Al Al N N Sc Sc N N Al Al N N Sc Sc N N Al Al N N Sc Sc N N Al Al N N Sc Sc N N Al Al N N Sc Sc N N Al Al N N Sc Sc N N Al Al N N Sc Sc N N Al Al N N Sc Sc N N Al Al N N Sc Sc N N Al Al N N Sc Sc N N Al Al N N Sc Sc N N Al Al N N Ti N Ti N Ti N Ti N Ti N Ti N Ti N Ti N Ti N Ti N Ti N Ti N Ti N Ti N Ti N Ti N Ti N Ti N Ti N Ti N Ti N Ti N Ti N Ti N Ti N Ti N Ti N Ti N Ti N Ti N Ti N Ti N Ti N Ti N Ti N Ti N Ti N Ti N Ti N Ti N Ti N Ti N Ti N Ti N Ti N Ti N Ti N Ti N Ti N Ti N", "positions_A": "-4.90 4.82 38.25; -7.36 0.93 38.25; -7.74 4.86 38.11; -5.28 0.88 38.11; -7.28 3.84 36.58; -9.74 1.91 36.58; -5.39 3.70 36.63; -7.85 2.04 36.62; -4.89 4.80 34.95; -7.35 0.95 34.94; -7.66 4.74 34.90; -5.19 1.00 34.90; -7.25 3.82 33.26; -9.71 1.93 33.26; -5.36 3.71 33.28; -7.83 2.04 33.27; -4.87 4.80 31.61; -7.34 0.95 31.60; -7.65 4.75 31.60; -5.18 1.00 31.60; -7.25 3.82 29.94; -9.71 1.94 29.94; -5.37 3.71 29.95; -7.83 2.05 29.94; -4.88 4.81 28.29; -7.34 0.96 28.27; -7.65 4.76 28.28; -5.19 1.01 28.29; -7.25 3.83 26.61; -9.70 1.94 26.61; -5.38 3.72 26.63; -7.83 2.05 26.60; -4.90 4.82 24.97; -7.36 0.97 24.92; -7.66 4.76 24.94; -5.22 1.02 24.98; -7.28 3.84 23.25; -9.70 1.95 23.24; -5.40 3.74 23.29; -7.83 2.05 23.23; -4.92 4.85 21.65; -7.40 1.00 21.51; -7.68 4.77 21.56; -5.27 1.03 21.66; -7.26 3.92 19.86; -9.71 1.88 19.82; -5.38 3.75 19.96; -7.81 2.09 19.76; -4.87 4.74 18.24; -7.14 1.19 18.02; -7.37 5.02 18.21; -4.90 1.00 18.32; -7.17 3.92 16.74; -9.97 1.82 16.80; -5.46 3.28 16.69; -8.35 2.56 16.71; 0.05 4.82 38.26; -2.42 0.93 38.26; -2.81 4.86 38.12; -0.34 0.88 38.11; -2.34 3.84 36.59; -4.81 1.91 36.58; -0.45 3.70 36.64; -2.92 2.04 36.63; 0.05 4.80 34.95; -2.42 0.95 34.95; -2.72 4.74 34.91; -0.26 1.00 34.91; -2.31 3.82 33.27; -4.78 1.93 33.26; -0.43 3.71 33.29; -2.90 2.04 33.28; 0.07 4.80 31.63; -2.41 0.95 31.62; -2.72 4.75 31.62; -0.24 1.00 31.61; -2.31 3.82 29.97; -4.78 1.94 29.95; -0.43 3.71 29.97; -2.90 2.05 29.96; 0.08 4.80 28.33; -2.40 0.96 28.31; -2.72 4.76 28.33; -0.24 1.00 28.30; -2.32 3.83 26.68; -4.80 1.94 26.63; -0.43 3.71 26.68; -2.91 2.06 26.66; 0.10 4.81 25.06; -2.41 0.96 25.02; -2.74 4.78 25.06; -0.22 1.01 25.02; -2.33 3.84 23.43; -4.83 1.96 23.32; -0.44 3.71 23.44; -2.94 2.07 23.39; 0.12 4.86 21.86; -2.39 0.98 21.78; -2.77 4.81 21.84; -0.22 1.04 21.79; -2.32 3.88 20.24; -4.80 1.99 20.07; -0.44 3.81 20.25; -2.95 2.13 20.20; -14.77 5.12 18.73; -2.58 0.99 18.57; -2.72 4.85 18.69; -0.52 1.19 18.72; -2.14 4.36 16.97; -4.28 1.92 16.76; -0.26 4.19 17.03; -2.48 2.47 16.84; -9.83 4.82 38.25; -12.29 0.93 38.25; -12.67 4.86 38.11; -10.20 0.88 38.11; -12.21 3.84 36.58; -14.68 1.91 36.58; -10.32 3.70 36.63; -12.78 2.04 36.63; -9.82 4.80 34.94; -12.29 0.95 34.94; -12.59 4.74 34.90; -10.13 1.01 34.90; -12.18 3.82 33.26; -14.65 1.93 33.27; -10.29 3.71 33.27; -12.76 2.04 33.28; -9.80 4.80 31.61; -12.27 0.95 31.61; -12.58 4.75 31.60; -10.11 1.00 31.59; -12.17 3.82 29.95; -14.64 1.93 29.96; -10.29 3.71 29.94; -12.75 2.05 29.95; -9.80 4.81 28.28; -12.26 0.96 28.29; -12.56 4.76 28.29; -10.10 1.01 28.27; -12.15 3.83 26.63; -14.63 1.94 26.66; -10.27 3.72 26.60; -12.74 2.06 26.62; -9.79 4.81 24.93; -12.24 0.97 24.96; -12.54 4.76 24.97; -10.09 1.03 24.92; -12.12 3.84 23.31; -14.60 1.96 23.40; -10.24 3.75 23.23; -12.71 2.07 23.29; -9.82 4.80 21.51; -12.23 1.01 21.57; -12.52 4.80 21.66; -10.07 1.04 21.55; -12.21 3.88 19.99; -14.68 2.05 20.22; -10.32 3.69 19.80; -12.81 2.11 19.92; -10.32 4.62 18.00; -12.47 1.21 18.07; -12.64 4.93 18.39; -10.29 0.81 18.30; -13.10 3.79 16.83; -0.60 2.32 17.27; -11.34 3.03 16.76; -13.79 2.00 16.54; -11.47 2.70 6.20; -9.99 4.18 6.00; -9.99 4.18 8.20; -11.47 2.70 8.19; -11.47 2.70 10.30; -9.99 4.18 10.32; -9.98 4.16 12.43; -11.47 2.70 12.45; -11.43 2.77 14.67; -9.98 4.21 14.53; -8.51 2.70 6.20; -7.03 4.18 6.00; -7.03 4.18 8.20; -8.51 2.70 8.19; -8.51 2.70 10.31; -7.03 4.18 10.34; -7.04 4.17 12.48; -8.51 2.71 12.44; -8.49 2.68 14.61; -7.08 4.26 14.72; -5.55 2.70 6.20; -4.07 4.18 6.00; -4.07 4.18 8.20; -5.55 2.70 8.19; -5.55 2.70 10.31; -4.07 4.18 10.31; -4.06 4.18 12.43; -5.55 2.72 12.44; -5.56 2.80 14.58; -4.07 4.20 14.47; -2.59 2.70 6.20; -1.11 4.18 6.00; -1.11 4.18 8.20; -2.59 2.70 8.19; -2.59 2.69 10.32; -1.11 4.17 10.32; -1.13 4.15 12.45; -2.59 2.69 12.44; -2.52 2.68 14.57; -1.12 4.14 14.48; -14.43 2.70 6.20; -12.95 4.18 6.00; -12.95 4.18 8.20; -14.43 2.70 8.19; -14.42 2.69 10.29; -12.95 4.17 10.33; -12.95 4.14 12.47; -14.43 2.68 12.45; -14.34 2.56 14.69; -12.96 4.20 14.77; -11.47 5.65 6.20; -9.99 1.22 6.00; -9.99 1.22 8.20; -11.47 5.65 8.19; -11.47 5.65 10.32; -9.99 1.22 10.34; -10.00 1.26 12.48; -11.47 5.65 12.43; -11.49 5.68 14.42; -10.01 1.21 14.84; -8.51 5.65 6.20; -7.03 1.22 6.00; -7.03 1.22 8.20; -8.51 5.65 8.19; -8.51 5.66 10.32; -7.03 1.22 10.32; -7.03 1.26 12.43; -8.51 5.67 12.44; -8.54 5.69 14.43; -7.02 1.23 14.55; -5.55 5.65 6.20; -4.07 1.22 6.00; -4.07 1.22 8.20; -5.55 5.65 8.19; -5.55 5.66 10.32; -4.07 1.22 10.34; -4.08 1.25 12.49; -5.56 5.67 12.45; -5.57 5.70 14.45; -4.12 1.24 14.83; -2.59 5.65 6.20; -1.11 1.22 6.00; -1.11 1.22 8.20; -2.59 5.65 8.19; -2.59 5.65 10.30; -1.11 1.21 10.32; -1.11 1.22 12.44; -2.59 5.65 12.44; -2.65 5.65 14.57; -1.10 1.17 14.56; -14.43 5.65 6.20; -12.95 1.22 6.00; -12.95 1.22 8.20; -14.43 5.65 8.19; -14.44 5.64 10.32; -12.95 1.21 10.31; -12.95 1.23 12.40; -14.43 5.63 12.46; -14.50 5.59 14.50; -12.90 1.16 14.38"}, "run_times": ["structure search with the learned potential PET-MAD and D3 (268 atoms): 736 s on 16 vCPUs (AMD EPYC).", "r²SCAN+rVV10 relaxation of the stack in our DFT code (268 atoms): 1,368 s on 32 vCPUs (AMD EPYC).", "r²SCAN+rVV10 gating of the stack with frozen ions in our DFT code, 2 runs (268 atoms): 1,076 to 1,282 s each on 32 vCPUs (AMD EPYC).", "r²SCAN+rVV10 dielectric response of the bulk crystal in our DFT code (8 atoms): 21 s on 16 vCPUs (AMD EPYC)."]}